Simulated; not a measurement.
{"material": "amorphous Ga₀.₉Ta₀.₁O₁.₆ on GaN", "family": "amorphous insulators on GaN and silicon carbide", "design": {"channel": "GaN", "host": "Ga", "guest": "Ta", "share": 0.1, "nitrogen": 0}, "what": "one cell of amorphous Ga₀.₉Ta₀.₁O₁.₆", "formula": "Ga41Ta5O74", "method": "Quenched from the melt with the learned potential PET-MAD, which also gave the vibrations, and relaxed with its cell in r²SCAN (our DFT code). The gap with vibrations is from one snapshot, so its difference from the gap at rest is noisy. A gap is at Γ. It passes over one filled level for every 20 anions, and up to as many empty ones that are spread over fewer than ten atoms. The optical permittivity is from r²SCAN in VASP.", "check_against_measurements": {"summary": "Barriers for holes were compared with 18 photoemission values from three groups, mostly of simple oxides on GaN. A change of insulator within one group's values was 0.63 eV off, against 1.03 eV for predicting no change, but among the metal oxides alone it was hardly better than predicting no change. Barriers for electrons failed the same check (1.6 eV off, no better than no change), and oxynitrides, the interface's own dipole and the other properties are unchecked.", "properties": {"barrier for holes": {"bar": "missed, with an error in a change of 0.63 eV, where 0.5 was allowed and predicting no change gives 1.03", "least_change_taken_as_resolved": "0.65 eV"}}, "failed": {"barrier for electrons": "an error in a change of 1.63 eV, against a bar of 0.50 and 1.60 for predicting no change"}}, "known_limit": "Against 12 measured cases on GaN and SiC, ten of this method's conduction edges were within about 0.8 eV, as often high as low. MgO's was about 3 eV too low, and that of an oxide of Al and Ti 1.5 eV too high. So a change in the barrier for electrons between insulators was no better than predicting none.", "caveats": ["By our own rule, a cell is partly crystallised if its cations' strongest Bragg peak is over half a perfect crystal's. Glassy ones have 0.15 to 0.4 of it, and some lie between.", "The hybrid's gaps of these glasses can miss those of real films by about 2 eV either way. Silica's is 9.9 eV against a measured 8.9 (Afanas'ev and Stesmans, 2000), and MgO's barriers on GaN are 2.3 eV for holes and 0.1 for electrons, against a measured 1.2 and 2.8 (Supardan and colleagues, 2019)."], "quench_ps": 14.1, "partly_crystallised": false, "density_g_cm3": 5.324, "optical_permittivity_zz": 3.43, "gap_ev": {"r2scan": 2.854, "hse06": 4.02, "dielectric_dependent_pbe0": 5.184, "dielectric_dependent_pbe0_with_vibrations": 4.771}, "cations": {"Ga": {"anions_around": 4.439, "median_bond_angstrom": 1.883}, "Ta": {"anions_around": 5.6, "median_bond_angstrom": 1.971}}, "largest_force_left_ev_angstrom": 0.034, "structure_from_learned_potential": {"lattice_angstrom": [[11.61, 0.0, 0.0], [0.0, 11.61, 0.0], [0.0, 0.0, 11.61]], "sites_fractional": [["Ga", 0.7152, 0.8702, 0.9054], ["O", 0.123, 0.9599, 0.8689], ["Ga", 0.181, 0.4423, 0.6699], ["O", 0.8459, 0.5672, 0.1912], ["O", 0.5954, 0.985, 0.1983], ["O", 0.3569, 0.8087, 0.1708], ["O", 0.6424, 0.4231, 0.1292], ["Ga", 0.4754, 0.7565, 0.5031], ["O", 0.0875, 0.3621, 0.804], ["Ga", 0.8162, 0.7446, 0.1309], ["O", 0.8148, 0.9441, 0.5563], ["Ta", 0.7058, 0.2923, 0.0599], ["O", 0.2554, 0.4666, 0.5231], ["O", 0.9091, 0.7402, 0.9994], ["Ga", 0.5445, 0.5266, 0.4615], ["O", 0.7675, 0.1394, 0.7439], ["O", 0.1286, 0.7841, 0.0522], ["O", 0.7726, 0.1229, 0.0116], ["O", 0.225, 0.1562, 0.8133], ["O", 0.4814, 0.7385, 0.7792], ["O", 0.3701, 0.3906, 0.9874], ["O", 0.0709, 0.5456, 0.0722], ["O", 0.4798, 0.8002, 0.343], ["O", 0.9299, 0.5509, 0.8742], ["O", 0.3291, 0.648, 0.9797], ["Ga", 0.2202, 0.5978, 0.4363], ["Ga", 0.2871, 0.7897, 0.0294], ["O", 0.2301, 0.077, 0.5672], ["Ga", 0.5944, 0.632, 0.7431], ["Ga", 0.0459, 0.8616, 0.1712], ["Ga", 0.3063, 0.9103, 0.2903], ["O", 0.3939, 0.6293, 0.432], ["Ga", 0.3228, 0.9484, 0.5795], ["O", 0.0055, 0.1505, 0.6546], ["O", 0.5226, 0.5251, 0.8384], ["O", 0.0375, 0.3778, 0.1872], ["Ga", 0.0799, 0.2058, 0.7859], ["Ga", 0.9041, 0.8835, 0.6687], ["O", 0.6559, 0.7139, 0.1602], ["O", 0.8586, 0.3571, 0.6761], ["O", 0.1869, 0.1047, 0.0704], ["Ga", 0.2528, 0.046, 0.9237], ["Ga", 0.0802, 0.1104, 0.5165], ["O", 0.4424, 0.2484, 0.1906], ["Ga", 0.4114, 0.3978, 0.2443], ["O", 0.4741, 0.8841, 0.5946], ["O", 0.0578, 0.8981, 0.6314], ["O", 0.6049, 0.1695, 0.3928], ["Ga", 0.0261, 0.1221, 0.0637], ["O", 0.7157, 0.8281, 0.3715], ["Ga", 0.1051, 0.8516, 0.4528], ["O", 0.6316, 0.4026, 0.5411], ["O", 0.1345, 0.701, 0.5168], ["O", 0.9855, 0.158, 0.9101], ["Ga", 0.7679, 0.4598, 0.5967], ["Ga", 0.9822, 0.2743, 0.2925], ["Ga", 0.9795, 0.6431, 0.5481], ["Ga", 0.5424, 0.2848, 0.4795], ["Ga", 0.326, 0.1503, 0.1342], ["Ga", 0.3831, 0.6759, 0.2669], ["O", 0.5878, 0.9416, 0.8487], ["O", 0.2896, 0.8438, 0.6994], ["Ga", 0.1818, 0.3678, 0.4222], ["Ga", 0.9619, 0.442, 0.763], ["Ga", 0.9972, 0.877, 0.9337], ["O", 0.8936, 0.7235, 0.6687], ["O", 0.274, 0.5186, 0.7707], ["O", 0.9846, 0.9671, 0.0653], ["O", 0.1481, 0.8819, 0.2839], ["O", 0.3963, 0.043, 0.721], ["O", 0.7332, 0.5517, 0.7184], ["O", 0.8035, 0.0334, 0.2974], ["O", 0.3705, 0.0526, 0.2559], ["O", 0.0603, 0.7483, 0.8374], ["O", 0.9069, 0.8225, 0.2358], ["O", 0.8469, 0.1913, 0.4778], ["O", 0.4256, 0.2119, 0.5439], ["O", 0.6811, 0.1904, 0.1923], ["O", 0.2787, 0.8739, 0.446], ["Ga", 0.816, 0.5016, 0.3389], ["O", 0.0897, 0.2392, 0.4092], ["Ta", 0.8526, 0.9052, 0.4034], ["Ga", 0.7487, 0.0287, 0.1415], ["Ga", 0.6075, 0.8384, 0.259], ["O", 0.6604, 0.5505, 0.3481], ["O", 0.8443, 0.3634, 0.0155], ["Ta", 0.3744, 0.5215, 0.8926], ["Ta", 0.3306, 0.1943, 0.6721], ["O", 0.4158, 0.2876, 0.7716], ["O", 0.4575, 0.5495, 0.199], ["O", 0.6002, 0.2738, 0.9455], ["O", 0.2032, 0.2881, 0.626], ["O", 0.2558, 0.3833, 0.2695], ["O", 0.8331, 0.3419, 0.3096], ["O", 0.2306, 0.6277, 0.2732], ["O", 0.5638, 0.6407, 0.5749], ["O", 0.9506, 0.1624, 0.1902], ["Ga", 0.042, 0.6523, 0.9633], ["Ga", 0.9326, 0.4615, 0.1001], ["O", 0.0874, 0.4964, 0.378], ["O", 0.7505, 0.8885, 0.0582], ["Ga", 0.852, 0.1986, 0.6304], ["O", 0.7061, 0.7258, 0.8454], ["Ga", 0.1468, 0.8507, 0.7516], ["O", 0.0401, 0.5233, 0.6465], ["Ga", 0.1419, 0.4992, 0.2214], ["Ga", 0.53, 0.1206, 0.2577], ["Ga", 0.4455, 0.2628, 0.923], ["Ga", 0.7612, 0.1876, 0.3478], ["O", 0.4752, 0.3995, 0.3895], ["O", 0.8578, 0.5396, 0.4881], ["O", 0.0172, 0.9922, 0.4308], ["O", 0.344, 0.9019, 0.9248], ["O", 0.9494, 0.7762, 0.4476], ["Ga", 0.8404, 0.0996, 0.8706], ["Ta", 0.4483, 0.8921, 0.7841], ["O", 0.8654, 0.9291, 0.8336], ["Ga", 0.8346, 0.6508, 0.7964], ["Ga", 0.6196, 0.5623, 0.1943], ["O", 0.3881, 0.129, 0.9872]]}, "structure_after_r2scan": {"lattice_angstrom": [[11.806, -0.018, -0.002], [-0.018, 11.653, -0.193], [-0.002, -0.193, 11.219]], "sites_fractional": [["Ga", 0.7142, 0.8752, 0.9021], ["O", 0.1247, 0.9526, 0.8691], ["Ga", 0.1772, 0.4449, 0.6719], ["O", 0.8479, 0.5691, 0.1792], ["O", 0.5916, 0.9816, 0.1962], ["O", 0.3554, 0.8079, 0.1736], ["O", 0.641, 0.4212, 0.123], ["Ga", 0.4767, 0.7586, 0.508], ["O", 0.079, 0.3642, 0.8134], ["Ga", 0.8176, 0.7396, 0.1255], ["O", 0.8196, 0.9482, 0.5558], ["Ta", 0.7064, 0.2881, 0.0562], ["O", 0.2559, 0.465, 0.5242], ["O", 0.9131, 0.7401, 0.9912], ["Ga", 0.5449, 0.5298, 0.454], ["O", 0.7746, 0.141, 0.7376], ["O", 0.1341, 0.7725, 0.0507], ["O", 0.7707, 0.1178, 0.0071], ["O", 0.2199, 0.1553, 0.8225], ["O", 0.4865, 0.7464, 0.7813], ["O", 0.3876, 0.3925, 0.0306], ["O", 0.0728, 0.5391, 0.0639], ["O", 0.4911, 0.7899, 0.3439], ["O", 0.9254, 0.5488, 0.8775], ["O", 0.3386, 0.6368, 0.9813], ["Ga", 0.2234, 0.5989, 0.4395], ["Ga", 0.29, 0.7799, 0.0266], ["O", 0.238, 0.0869, 0.5649], ["Ga", 0.5947, 0.6343, 0.7453], ["Ga", 0.0483, 0.8543, 0.168], ["Ga", 0.2994, 0.91, 0.2923], ["O", 0.3885, 0.6345, 0.4395], ["Ga", 0.3266, 0.9577, 0.5822], ["O", 0.0092, 0.1547, 0.6516], ["O", 0.5164, 0.528, 0.8359], ["O", 0.0288, 0.3782, 0.1869], ["Ga", 0.0797, 0.2088, 0.7913], ["Ga", 0.9082, 0.8775, 0.6612], ["O", 0.6589, 0.7119, 0.1483], ["O", 0.8554, 0.3581, 0.6687], ["O", 0.1834, 0.0999, 0.0818], ["Ga", 0.248, 0.041, 0.9282], ["Ga", 0.0889, 0.1158, 0.5113], ["O", 0.4419, 0.2393, 0.1958], ["Ga", 0.4085, 0.4001, 0.2156], ["O", 0.4765, 0.8921, 0.5974], ["O", 0.0612, 0.8978, 0.6305], ["O", 0.6014, 0.1694, 0.3994], ["Ga", 0.0253, 0.1174, 0.0722], ["O", 0.7224, 0.828, 0.365], ["Ga", 0.1031, 0.8514, 0.4581], ["O", 0.6312, 0.4092, 0.5318], ["O", 0.1334, 0.7005, 0.5214], ["O", 0.9878, 0.1521, 0.9138], ["Ga", 0.7667, 0.4614, 0.591], ["Ga", 0.9716, 0.2805, 0.3003], ["Ga", 0.9811, 0.6393, 0.5445], ["Ga", 0.5349, 0.2947, 0.4723], ["Ga", 0.3193, 0.1462, 0.1481], ["Ga", 0.3833, 0.677, 0.2691], ["O", 0.5894, 0.9494, 0.8521], ["O", 0.2941, 0.8489, 0.698], ["Ga", 0.1856, 0.3705, 0.4114], ["Ga", 0.9578, 0.4392, 0.7611], ["Ga", 0.9953, 0.8749, 0.9259], ["O", 0.8931, 0.72, 0.6698], ["O", 0.2676, 0.516, 0.7821], ["O", 0.9892, 0.962, 0.0667], ["O", 0.1465, 0.8763, 0.2863], ["O", 0.3949, 0.0529, 0.7289], ["O", 0.7306, 0.5509, 0.7209], ["O", 0.7987, 0.0327, 0.2968], ["O", 0.3674, 0.0498, 0.2677], ["O", 0.0649, 0.7414, 0.8287], ["O", 0.9114, 0.8171, 0.2331], ["O", 0.8578, 0.2006, 0.4639], ["O", 0.4334, 0.2383, 0.5706], ["O", 0.6762, 0.1893, 0.1914], ["O", 0.2802, 0.8726, 0.4499], ["Ga", 0.8101, 0.506, 0.3286], ["O", 0.0923, 0.2441, 0.4067], ["Ta", 0.8566, 0.906, 0.3967], ["Ga", 0.7431, 0.028, 0.1394], ["Ga", 0.6101, 0.8357, 0.2544], ["O", 0.6602, 0.558, 0.3415], ["O", 0.8412, 0.3567, 0.0051], ["Ta", 0.3765, 0.5022, 0.8976], ["Ta", 0.3297, 0.2047, 0.6878], ["O", 0.3898, 0.313, 0.808], ["O", 0.4597, 0.556, 0.1955], ["O", 0.5977, 0.2619, 0.942], ["O", 0.2034, 0.2896, 0.6381], ["O", 0.2552, 0.3801, 0.2554], ["O", 0.8226, 0.3471, 0.3019], ["O", 0.2346, 0.6224, 0.2703], ["O", 0.5664, 0.6446, 0.5745], ["O", 0.9429, 0.1636, 0.1957], ["Ga", 0.0456, 0.6502, 0.9587], ["Ga", 0.9338, 0.4578, 0.0869], ["O", 0.0914, 0.4985, 0.3777], ["O", 0.7548, 0.8866, 0.0585], ["Ga", 0.8586, 0.1994, 0.6229], ["O", 0.7047, 0.7275, 0.8481], ["Ga", 0.1522, 0.8421, 0.7467], ["O", 0.0385, 0.5198, 0.6454], ["Ga", 0.1403, 0.497, 0.2147], ["Ga", 0.5265, 0.1156, 0.2599], ["Ga", 0.4442, 0.2579, 0.9497], ["Ga", 0.7551, 0.1899, 0.3451], ["O", 0.4721, 0.4042, 0.3752], ["O", 0.8581, 0.5406, 0.4829], ["O", 0.0197, 0.9949, 0.429], ["O", 0.3427, 0.8991, 0.9293], ["O", 0.9505, 0.7778, 0.4508], ["Ga", 0.846, 0.0978, 0.8658], ["Ta", 0.4508, 0.8974, 0.7877], ["O", 0.8664, 0.9279, 0.8295], ["Ga", 0.833, 0.651, 0.8013], ["Ga", 0.6157, 0.5647, 0.1839], ["O", 0.3817, 0.1226, 0.9952]]}, "run_times": ["r²SCAN and HSE06 on the channel's crystal in our DFT code (4 atoms): 11 s on 16 vCPUs (Intel Xeon).", "melt, quench and vibrations of the glass with PET-MAD, 6 runs (120 atoms): 2,611 to 5,065 s each on 4 vCPUs (AMD EPYC).", "r²SCAN relaxation of the glass in our DFT code, 6 runs (120 atoms): 136 to 478 s each on 16 vCPUs (AMD EPYC, Intel Xeon).", "levels of the glass in our DFT code, once with HSE06 and twice with dielectric-dependent PBE0, 6 runs (120 atoms): 366 to 683 s each on 16 vCPUs (AMD EPYC).", "melt and quench of the insulator on the channel with PET-MAD, 10 runs (302 atoms): 941 to 3,780 s each on 16 vCPUs (AMD EPYC, Intel Xeon).", "r²SCAN relaxation of the stack in our DFT code, 10 runs (392 atoms): 426 to 1,623 s each on 16 vCPUs (AMD EPYC, Intel Xeon)."]}